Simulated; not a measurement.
{"defect": "a vacancy of O", "passivant": "N", "place": "1.1 Å into the amorphous HfO₂ from interface 1, monolayer WS₂ under amorphous HfO₂", "stack": "amorphous HfO₂ on monolayer WS₂", "series": ["the passivants of one O vacancy (at O160, a vacancy of O) in a stack of amorphous HfO₂ on monolayer WS₂, by the passivant", "N, at the vacancy that O160 leaves in a stack of amorphous HfO₂ on monolayer MoS₂, and in stacks of the same bonding, by the sheet's metal"], "model": "The clean cell has 198 atoms and is 12.7 × 11.0 Å in the plane. It repeats 6 Å of monolayer WS₂ and 13 Å of amorphous HfO₂, with no vacuum. The periodic stack alternates unstrained monolayer WS₂ with amorphous HfO₂, whose outermost O atoms are 11 Å apart, across van der Waals gaps. One S atom has a weak bond of 2.9 Å to an exposed Hf. The oxide's faces have 2.9 hydroxyl groups per nm². The oxide was melted and quenched alone, between flat walls, on the learned potential NEP89, and then annealed on the learned potential PET-MAD, while a restraint kept the film from polarising along the normal. This one was chosen from 8 that r²SCAN+rVV10 relaxed, by their energies, gaps, built-in fields and odd coordinations. It was made with Mo, of which W then replaced all. r²SCAN+rVV10 aged it by keeping whichever of 294 local disturbances lowered it without ordering the glass further, and relaxed its atoms and its period. It is one model of many possible local structures.", "method": "Plane-wave PAW DFT in our DFT code, with waves that fade out about a cutoff of 510 eV and end at 561, the one k-point (¼, ¼, ¼) and 0.01 eV of Gaussian smearing. The meta-GGA r²SCAN and the screened hybrid HSE06 each relaxed all the atoms, at a fixed lattice. In this stack r²SCAN has rVV10 and HSE06 has D3(BJ), and the others have no dispersion. In the model that corrects for periodic images, the sheet has its bulk crystal's permittivities over one layer's spacing, and a further 0.6 Å of vacuum, with smoothed edges, parts it from the insulator on each side. That width was fitted to the far atoms' potentials in 58 charged states of such stacks with glasses, and in five with h-BN. The learned potential PET-MAD, which knows no charge, relaxed 34 starts of the bare defect and 84 with the passivant, and proposed their forms. Rough neutral single points, and then the relaxed states' orbitals, suggested which charges could be stable with the Fermi level between about -1.3 and 3.7 eV on HSE06's scale below. No charge past ±4 was tried, nor past ±2 in a cell that differs from the clean one only by an O atom or an added H. This case is an exception, as its search went on to +5. r²SCAN relaxed the likeliest forms, and any that were built by rule, with the charge +2, +1 or 0 when bare and +5, +4, +3, +2, +1, 0 or −1 with the passivant. In each charge that the bare defect or the passivated one held, it also relaxed any new form among the lowest two that another learned potential found from those forms and 32 or more distortions. For the bare and the passivated defect that search had two rounds, whose starts and forms are counted together, repeats included. The second had more and other distortions, and handed up to twice as many forms to r²SCAN. There were also starts with the guest bonded to nearby O atoms, as nitrite, sulfite or selenite, and with any H of its own as a proton beside it. At the last, a form with another O on the guest's site also counted if the guest was near that site and bonded to that O, or about as near as in the form that it replaced. At the last, one or more charges were also relaxed from the next charge's atoms. HSE06 relaxed the lowest of them, and further starts. Each charge's lowest state was then solved again with a free spin and a search for lower electronic states. A charge counts only if it stays at the defect, and its periodic images are removed by this study's own solution of Komsa and Pasquarello's model for layered dielectrics. The single points are only of the charges that HSE06 holds. So small a cell can't show a shallow level. A layer's band edges are calculated apart, in the same functional on a k-mesh, and lined up by the potential at its inner atoms. They are the bulk material's, and lack a thin layer's confinement, though a monolayer's are those of the lone sheet. A crystal's have r²SCAN's shift from spin–orbit coupling, which nothing else has, and a glass's lie in the tails of its bands. No energy has vibrations or temperature.", "known_errors": "Against 10 measured activation energies of H₂'s reaction with dangling bonds and of the H's loss, with zero-point terms, HSE06 was 0.35 eV off on average (16% of their size). That missed our marks, but beat predicting no change between like cases. The others' mean misses were: HISS 0.36 eV (17%), r²SCAN 0.39 eV (18%). At the Si and Ge of a channel, its barriers counted from H₂ in the gas were on average 0.33 eV too low (21%), and its energies to free an H atom 0.48 eV too high (18%). Some of the measured barriers count from H₂ dissolved in the oxide, which could move that first error by 0.1 eV (6%) either way. Those are all in Si, SiGe, SiC or SiO₂, and no other material's, passivant's or step's energy was checked. r²SCAN's anharmonic X–H stretches were on average 2.6% from 12 measured ones, some of them on free surfaces. That failed our check, as it did no better between like cases than predicting no change. Against 10 measured levels of dangling bonds at Si and SiC under SiO₂, HSE06 was 0.58 eV off on average (28% of the gap). That failed our check, as it did no better between like cases than predicting no change. On Si its +1/0 levels were on average 0.31 eV too low (28%), and its 0/−1 levels 0.13 eV too high (12%). On SiC those of a C adatom over a second-layer C, which may not be the measured centre, were 2.01 eV too high (62%). Against 46 measured levels of main-group defects in bulk crystals, placed in the middle of such stacks' channels, HSE06 gave a value for 43, and was 0.13 eV off on average (7% of the gap). That missed our marks, but beat predicting no change between like cases. Against 24 measured levels of transition metals placed likewise, HSE06 was 0.18 eV off on average (13% of the gap). That passed our check. Against 9 measured levels in insulators, which are less surely assigned, HSE06 gave a value for 7, and was 0.54 eV off on average (8% of the insulator's calculated gap), mostly too low. That missed our marks, but beat predicting no change between like cases. Against 36 measured valence offsets at insulators, HSE06 was 0.73 eV off on average (36% of their size), mostly too low. That missed our marks, but beat predicting no change between like cases. HSE06's isotropic hyperfine couplings were a median of 22% from 9 measured ones. That missed our marks, but beat predicting no change between like cases. A 4×4 k-mesh moved r²SCAN's formation energies of seven defects by up to 0.03 eV (about 1%) in a stack on Si that is 12 Å wide, and a Si vacancy's by 0.18 eV (about 5%) in one of 11 Å. The search for forms had one round unless the method says two, and it can miss a lower one, above all in a glass. After one round, a harder search put some charge over 0.1 eV lower in r²SCAN in 18 of 70 random defects, by 0.55 eV on average (19% of those formation energies) and up to 1.3. After two, a third round did so in 8 of 50 others, by 0.47 eV on average (23% of those formation energies) and up to 1.0. A state with fewer than two unpaired electrons had our DFT code's light search for lower electronic states, and its standard one lowered none of 180 such states. In 139 defects, VASP's r²SCAN levels on the same structures differed by 0.02 eV on average (0.8% of the first layer's HSE06 gap). In 73 cases drawn at random, a wider search from another seed found a passivated form over 0.1 eV lower in r²SCAN for 21, by up to 3.44 eV (74% of its binding energy). In 69 cases, VASP's r²SCAN binding energy on the same structures differed by 0.03 eV on average (0.5%).", "notes": ["In HSE06's charge +5, +4, +3 and +2 the passivated vacancy has moved or spread, by the test that the bare one has. Such a charge's energies and levels include that rearrangement.", "Where a charge has rebonded, that goes into its binding and reaction energies too.", "Bare: In HSE06's charge +2 every held start rebonded, so that the defect left the site at which it was made, or spread into the glass. A level to a charge that stayed includes that rearrangement, which needn't be undone when the carrier returns.", "Bare: No vacancy was annealed. An ionic glass can close up around an ionised one, so charge +2 may reach lower forms, which would raise its levels. In two bulk cells of amorphous IGZO, anneals gained 0.5 to 0.9 eV, though much of that may have been the glass's own ageing.", "Bare: The defect may have further levels in its own layer's wider gap, since a charge whose orbital lies in the bands of monolayer WS₂ can't be kept on it here.", "Bare: A level within about 1 eV of an edge of amorphous HfO₂ may be that of a carrier which the glass traps by itself, beside the defect.", "Bare: At a level outside the gap of monolayer WS₂, one of the two charges would in time give its carrier to those bands. It stays at the defect here, since this thin cell's gap is wider or its own atoms hold it.", "With the passivant: In HSE06 these atoms have left their sites in the clean stack, by up to 2.3 Å: in charge +5 and +4, N199 and O95; in charge +3, N199. The energies and levels of such a charge include that rearrangement.", "With the passivant: In charge +2 the atoms ended in different forms in HSE06 and r²SCAN, so part of their difference is one of structure.", "With the passivant: In HSE06's charge +5 the stack has rebonded well beyond the defect, and an atom over 5 Å away has moved by over 1 Å. Its energy and levels include that rearrangement.", "With the passivant: The defect may have further levels in its own layer's wider gap, since a charge whose orbital lies in the bands of monolayer WS₂ can't be kept on it here."], "conventions": "Edges, levels and orbitals count from each functional's own valence edge of monolayer WS₂, where that layer comes nearest to the bare defect. A built-in field makes that edge vary with depth, which moves any energy that changes the charge. A binding energy is what it takes to remove the passivant, and a reaction energy is negative where passivation gives energy off. An energy at an edge or at mid-gap has the Fermi level there in monolayer WS₂, and each defect in its lowest held charge. Atoms keep their numbers in the clean stack, added ones follow those, and z runs across the layers. Each near atom is at its periodic image nearest the defect, so a bond may cross the cell's edge. An IAO charge is an atom's charge in our DFT code's intrinsic atomic orbitals.", "band_edges_eV": {"HSE06": {"monolayer WS₂": {"valence": 0.0, "conduction": 2.07}, "amorphous HfO₂": {"valence": -1.27, "conduction": 4.29}}, "HISS": {"monolayer WS₂": {"valence": 0.0, "conduction": 2.15}, "amorphous HfO₂": {"valence": -1.72, "conduction": 4.64}}, "TASK": {"monolayer WS₂": {"valence": 0.0, "conduction": 1.78}, "amorphous HfO₂": {"valence": -0.73, "conduction": 4.59}}, "r²SCAN": {"monolayer WS₂": {"valence": 0.0, "conduction": 1.71}, "amorphous HfO₂": {"valence": -0.79, "conduction": 3.63}}}, "binding_energy_eV": {"against a free N atom": {"with both in charge +2": {"HSE06": 1.63, "HISS": 1.18, "r²SCAN": 1.74}, "with both in charge +1": {"HSE06": 4.97, "HISS": 4.48, "r²SCAN": 4.92}, "at the valence edge": {"HSE06": 3.01, "HISS": 2.59, "r²SCAN": 1.93}, "at mid-gap": {"HSE06": 2.51, "HISS": 1.9, "r²SCAN": 2.71}, "at the conduction edge": {"HSE06": 4.38, "HISS": 3.66, "r²SCAN": 4.35}}}, "reaction_energy_at_mid-gap_eV": {"exchanging atoms with N₂ molecules": {"HSE06": 2.4, "HISS": 2.79, "r²SCAN": 2.09}, "from NH₃, giving off 3/2 H₂": {"HSE06": 3.52, "HISS": 4.01, "r²SCAN": 3.08}}, "effect on the gap of monolayer WS₂": {"bare, it has the charge +2 across the gap, as a fixed charge or an ionised donor; with the passivant, it has a deep level in the gap, though the search didn't reach charge +7, which may be lower": ["HSE06", "HISS", "TASK", "r²SCAN"]}, "lowest_held_charges_as_the_Fermi_level_rises_through_that_gap": {"bare": {"HSE06": ["+2"], "HISS": ["+2"], "TASK": ["+2"], "r²SCAN": ["+2"]}, "passivated": {"HSE06": ["+5", "+1", "−1"], "HISS": ["+5", "+1", "0", "−1"], "TASK": ["+5", "+1", "−1"], "r²SCAN": ["+5", "+1", "−1"]}}, "charge_transition_levels_eV": {"bare": {"+2/+1": {"HSE06": 3.5, "HISS": 3.65, "TASK": 3.73, "r²SCAN": 3.07}}, "passivated": {"+5/+4, which are never the lowest together in HSE06": {"HSE06": 0.69, "HISS": 0.6, "TASK": 0.75, "r²SCAN": 0.38}, "+5/+1": {"HSE06": 0.38, "HISS": 0.44, "TASK": 0.08, "r²SCAN": 0.02}, "+3/+2, which are never the lowest together in HSE06": {"HSE06": 0.44, "HISS": 0.41, "TASK": 0.07, "r²SCAN": -0.07}, "+2/+1, which are never the lowest together in HSE06": {"HSE06": 0.15, "HISS": 0.35, "TASK": -0.31}, "+1/0, which are never the lowest together in HSE06": {"HSE06": 1.79, "HISS": 1.79, "TASK": 1.83, "r²SCAN": 1.41}, "+1/−1": {"HSE06": 1.65, "HISS": 1.81, "TASK": 1.59, "r²SCAN": 1.32}, "0/−1, which are never the lowest together in HSE06": {"HSE06": 1.51, "HISS": 1.84, "TASK": 1.35, "r²SCAN": 1.22}}}, "agreement_of_the_functionals": {"spread_of_the_binding_energy_at_mid-gap": "0.81 eV, or 32% of HSE06's binding energy", "all_give_the_reaction_with_the_elements_one_sign": true}, "bare_at_mid-gap_in_HSE06": [{"charge": "+2", "net_spin_moment_mu_B": 0, "atoms": [{"atom": "Hf69", "bonds_angstrom": {"O129": 1.958, "O190": 2.095, "O95": 2.113, "O124": 2.138, "O178": 2.188, "O166": 2.299}, "iao_charge": 1.61, "iao_charge_in_the_clean_stack": 1.56}, {"atom": "Hf75", "bonds_angstrom": {"O128": 1.949, "O166": 2.026, "O143": 2.035, "O95": 2.093, "O139": 2.105, "O132": 2.684}, "iao_charge": 1.52, "iao_charge_in_the_clean_stack": 1.46}, {"atom": "Hf52", "bonds_angstrom": {"O186": 2.05, "O174": 2.057, "O108": 2.078, "O168": 2.124, "O143": 2.132, "O159": 2.18}, "iao_charge": 1.58, "iao_charge_in_the_clean_stack": 1.61}, {"atom": "O95", "bonds_angstrom": {"Hf75": 2.093, "Hf69": 2.113, "Hf77": 2.179}, "bond_angles_degrees": [102.3, 107.5, 144.1], "iao_charge": -0.8, "iao_charge_in_the_clean_stack": -0.81}, {"atom": "Hf74", "bonds_angstrom": {"O99": 1.935, "O139": 1.971, "O144": 2.049, "O162": 2.067, "O98": 2.106}, "iao_charge": 1.55, "iao_charge_in_the_clean_stack": 1.53}, {"atom": "O143", "bonds_angstrom": {"Hf75": 2.035, "Hf67": 2.112, "Hf52": 2.132}, "bond_angles_degrees": [101.3, 121.1, 137.4], "iao_charge": -0.79, "iao_charge_in_the_clean_stack": -0.79}], "distances_across_the_defect_angstrom": {"Hf69–Hf75": 3.39}, "new_bonds_angstrom": {"Hf52–O143": 2.13, "Hf69–O95": 2.11, "Hf75–O132": 2.68}, "broken_bonds_angstrom": {"Hf52–O95": 3.86, "Hf74–O143": 3.5}, "largest_move_of_a_host_atom_angstrom": {"within 5 Å": 1.63, "beyond": 0.59}, "included_correction_for_periodic_images_eV": 0.22}], "passivated_in_HSE06": [{"charge": "+5", "net_spin_moment_mu_B": 0, "atoms": [{"atom": "N199", "bonds_angstrom": {"O95": 1.229, "O139": 1.241, "Hf75": 2.311}, "bond_angles_degrees": [114.0, 117.4, 128.3], "iao_charge": 0.35}, {"atom": "Hf50", "bonds_angstrom": {"O152": 2.023, "O106": 2.048, "O179": 2.063, "O118": 2.082, "O107": 2.148, "O134": 2.169, "O115": 2.76}, "iao_charge": 1.52, "iao_charge_in_the_clean_stack": 1.5}, {"atom": "O151", "bonds_angstrom": {"Hf85": 2.008, "Hf71": 2.037, "Hf65": 2.184}, "bond_angles_degrees": [102.3, 114.4, 142.7], "iao_charge": -0.71, "iao_charge_in_the_clean_stack": -0.74}, {"atom": "Hf52", "bonds_angstrom": {"O174": 2.003, "O108": 2.043, "O186": 2.057, "O168": 2.117, "O159": 2.132, "O143": 2.66}, "iao_charge": 1.62, "iao_charge_in_the_clean_stack": 1.61}, {"atom": "O95", "bonds_angstrom": {"N199": 1.229, "Hf69": 2.315}, "bond_angles_degrees": [122.9], "iao_charge": -0.33, "iao_charge_in_the_clean_stack": -0.81}, {"atom": "Hf73", "bonds_angstrom": {"O105": 1.974, "O178": 1.995, "O157": 2.036, "O170": 2.052, "O124": 2.068}, "iao_charge": 1.56, "iao_charge_in_the_clean_stack": 1.51}, {"atom": "O141", "bonds_angstrom": {"Hf77": 2.129, "Hf58": 2.149, "Hf79": 2.199, "Hf63": 2.352}, "bond_angles_degrees": [88.5, 97.2, 99.4, 102.1, 103.2, 155.9], "iao_charge": -0.8, "iao_charge_in_the_clean_stack": -0.82}, {"atom": "Hf75", "bonds_angstrom": {"O128": 1.927, "O166": 1.988, "O132": 2.034, "O143": 2.083, "O99": 2.268, "N199": 2.311}, "iao_charge": 1.43, "iao_charge_in_the_clean_stack": 1.46}], "new_bonds_angstrom": {"Hf58–O159": 2.5, "Hf69–O95": 2.32, "Hf75–O99": 2.27, "Hf75–O132": 2.03, "Hf75–N199": 2.31, "Hf77–O121": 2.12, "Hf77–O141": 2.13, "Hf93–O130": 2.27, "O95–N199": 1.23, "O139–N199": 1.24}, "broken_bonds_angstrom": {"Hf50–O151": 3.04, "Hf52–O95": 4.49, "Hf73–O141": 3.37, "Hf75–O95": 3.22, "Hf75–O139": 3.04, "Hf77–O95": 3.73, "Hf77–O139": 3.23}, "largest_move_of_a_host_atom_angstrom": {"within 5 Å": 2.3, "beyond": 1.12}, "localised_orbitals": [{"eV": 1.57, "spin": "both", "filling": 0.0, "share_on_the_near_atoms": 0.94, "largest_shares": {"N199": 0.42, "O95": 0.21, "O139": 0.2}}], "included_correction_for_periodic_images_eV": 1.09}, {"charge": "+4", "net_spin_moment_mu_B": 1, "atoms": [{"atom": "N199", "bonds_angstrom": {"O95": 1.299, "O139": 1.342, "Hf75": 2.248}, "bond_angles_degrees": [113.0, 117.4, 121.5]}, {"atom": "Hf52", "bonds_angstrom": {"O174": 2.008, "O108": 2.044, "O186": 2.054, "O168": 2.097, "O159": 2.106, "O143": 2.703}, "iao_charge": 1.62, "iao_charge_in_the_clean_stack": 1.61}, {"atom": "O95", "bonds_angstrom": {"N199": 1.299, "Hf69": 2.115}, "bond_angles_degrees": [130.6], "iao_charge": -0.44, "iao_charge_in_the_clean_stack": -0.81}, {"atom": "Hf73", "bonds_angstrom": {"O105": 1.995, "O178": 1.996, "O157": 2.034, "O170": 2.066, "O124": 2.069, "O137": 2.747}, "iao_charge": 1.55, "iao_charge_in_the_clean_stack": 1.51}, {"atom": "O141", "bonds_angstrom": {"Hf58": 2.1, "Hf77": 2.184, "Hf79": 2.279, "Hf63": 2.287}, "bond_angles_degrees": [89.3, 98.0, 98.7, 103.4, 104.0, 154.6], "iao_charge": -0.8, "iao_charge_in_the_clean_stack": -0.82}, {"atom": "Hf75", "bonds_angstrom": {"O128": 1.935, "O166": 1.982, "O132": 2.065, "O143": 2.11, "O99": 2.229, "N199": 2.248}, "iao_charge": 1.45, "iao_charge_in_the_clean_stack": 1.46}, {"atom": "O139", "bonds_angstrom": {"N199": 1.342, "Hf74": 2.253, "Hf77": 2.447}, "bond_angles_degrees": [107.0, 116.6, 125.5], "iao_charge": -0.48, "iao_charge_in_the_clean_stack": -0.79}, {"atom": "Hf77", "bonds_angstrom": {"O183": 1.957, "O138": 1.976, "O168": 2.076, "O141": 2.184, "O121": 2.211, "O139": 2.447}, "iao_charge": 1.57, "iao_charge_in_the_clean_stack": 1.57}], "new_bonds_angstrom": {"Hf69–O95": 2.12, "Hf73–O137": 2.75, "Hf75–O99": 2.23, "Hf75–O132": 2.07, "Hf75–N199": 2.25, "Hf77–O121": 2.21, "Hf77–O141": 2.18, "Hf93–O130": 2.28, "O95–N199": 1.3, "O139–N199": 1.34}, "broken_bonds_angstrom": {"Hf52–O95": 4.33, "Hf73–O141": 3.42, "Hf75–O95": 3.13, "Hf75–O139": 3.1, "Hf77–O95": 3.4}, "largest_move_of_a_host_atom_angstrom": {"within 5 Å": 2.07, "beyond": 0.83}, "hirshfeld_spins": {"N199": 0.52, "O95": 0.2, "O139": 0.15}, "hyperfine_couplings_MHz": [{"atom": "N199", "isotope": "N-14", "isotropic": 47.8, "principal_values": [10.8, 11.8, 120.8]}, {"atom": "O95", "isotope": "O-17", "isotropic": -24.0, "principal_values": [-90.2, 8.0, 10.1]}, {"atom": "O139", "isotope": "O-17", "isotropic": -26.2, "principal_values": [-78.8, -1.4, 1.4]}, {"atom": "Hf75", "isotope": "Hf-177", "isotropic": -8.2, "principal_values": [-10.1, -8.8, -5.7]}], "localised_orbitals": [{"spin": "up", "filling": 1.0, "share_on_the_near_atoms": 0.49, "largest_shares": {"N199": 0.21, "O139": 0.09}}], "included_correction_for_periodic_images_eV": 0.69}, {"charge": "+3", "net_spin_moment_mu_B": 0, "atoms": [{"atom": "N199", "bonds_angstrom": {"O95": 1.43, "O166": 1.474, "Hf69": 2.191, "Hf75": 2.2}, "bond_angles_degrees": [67.0, 68.8, 99.0, 105.2, 110.3, 162.6], "iao_charge": -0.14}, {"atom": "Hf52", "bonds_angstrom": {"O174": 2.056, "O186": 2.059, "O108": 2.066, "O168": 2.095, "O143": 2.098, "O159": 2.249}, "iao_charge": 1.58, "iao_charge_in_the_clean_stack": 1.61}, {"atom": "O95", "bonds_angstrom": {"N199": 1.43, "Hf69": 2.141, "Hf77": 2.283}, "bond_angles_degrees": [72.6, 124.0, 144.4], "iao_charge": -0.52, "iao_charge_in_the_clean_stack": -0.81}, {"atom": "Hf73", "bonds_angstrom": {"O105": 2.016, "O178": 2.021, "O157": 2.032, "O170": 2.041, "O124": 2.097, "O137": 2.556}, "iao_charge": 1.54, "iao_charge_in_the_clean_stack": 1.51}, {"atom": "O141", "bonds_angstrom": {"Hf58": 2.085, "Hf79": 2.115, "Hf63": 2.119}, "bond_angles_degrees": [103.3, 105.4, 150.1], "iao_charge": -0.79, "iao_charge_in_the_clean_stack": -0.82}, {"atom": "Hf74", "bonds_angstrom": {"O99": 1.982, "O139": 1.985, "O162": 2.041, "O144": 2.044, "O98": 2.045}, "iao_charge": 1.57, "iao_charge_in_the_clean_stack": 1.53}, {"atom": "O143", "bonds_angstrom": {"Hf67": 2.062, "Hf52": 2.098, "Hf75": 2.138}, "bond_angles_degrees": [101.2, 109.4, 149.4], "iao_charge": -0.79, "iao_charge_in_the_clean_stack": -0.79}, {"atom": "Hf75", "bonds_angstrom": {"O128": 1.948, "O139": 2.112, "O166": 2.117, "O143": 2.138, "O132": 2.152, "O99": 2.181, "N199": 2.2}, "iao_charge": 1.47, "iao_charge_in_the_clean_stack": 1.46}], "new_bonds_angstrom": {"Hf52–O143": 2.1, "Hf58–O159": 2.47, "Hf69–O95": 2.14, "Hf69–N199": 2.19, "Hf73–O137": 2.56, "Hf75–O99": 2.18, "Hf75–O132": 2.15, "Hf75–N199": 2.2, "Hf93–O130": 2.32, "O95–N199": 1.43, "O166–N199": 1.47}, "broken_bonds_angstrom": {"Hf52–O95": 3.34, "Hf73–O141": 3.36, "Hf74–O143": 3.4, "Hf75–O95": 2.92}, "largest_move_of_a_host_atom_angstrom": {"within 5 Å": 1.22, "beyond": 0.71}, "localised_orbitals": [{"eV": -1.73, "spin": "both", "filling": 1.0, "share_on_the_near_atoms": 0.72, "largest_shares": {"N199": 0.28, "O95": 0.13}}], "included_correction_for_periodic_images_eV": 0.56}, {"charge": "+2", "net_spin_moment_mu_B": 1, "atoms": [{"atom": "N199", "bonds_angstrom": {"O95": 1.373, "Hf69": 2.184, "Hf77": 2.215}, "bond_angles_degrees": [71.4, 73.1, 140.3], "iao_charge": -0.35}, {"atom": "O95", "bonds_angstrom": {"N199": 1.373, "Hf77": 2.202, "Hf69": 2.216}, "bond_angles_degrees": [70.5, 72.4, 139.0], "iao_charge": -0.42, "iao_charge_in_the_clean_stack": -0.81}, {"atom": "Hf52", "bonds_angstrom": {"O174": 2.064, "O186": 2.066, "O108": 2.094, "O143": 2.097, "O168": 2.121, "O159": 2.216}, "iao_charge": 1.6, "iao_charge_in_the_clean_stack": 1.61}, {"atom": "Hf74", "bonds_angstrom": {"O99": 1.962, "O139": 1.969, "O144": 2.044, "O162": 2.061, "O98": 2.07}, "iao_charge": 1.56, "iao_charge_in_the_clean_stack": 1.53}, {"atom": "O143", "bonds_angstrom": {"Hf67": 2.057, "Hf75": 2.076, "Hf52": 2.097}, "bond_angles_degrees": [103.6, 112.9, 143.3], "iao_charge": -0.78, "iao_charge_in_the_clean_stack": -0.79}, {"atom": "Hf75", "bonds_angstrom": {"O128": 1.955, "O166": 2.036, "O143": 2.076, "O139": 2.112, "O132": 2.172, "O99": 2.385}, "iao_charge": 1.54, "iao_charge_in_the_clean_stack": 1.46}], "new_bonds_angstrom": {"Hf52–O143": 2.1, "Hf69–O95": 2.22, "Hf69–N199": 2.18, "Hf75–O99": 2.38, "Hf75–O132": 2.17, "Hf77–N199": 2.21, "O95–N199": 1.37}, "broken_bonds_angstrom": {"Hf52–O95": 2.95, "Hf74–O143": 3.45, "Hf75–O95": 2.95}, "largest_move_of_a_host_atom_angstrom": {"within 5 Å": 1.06, "beyond": 0.56}, "hirshfeld_spins": {"N199": 0.61, "O95": 0.27}, "hyperfine_couplings_MHz": [{"atom": "O95", "isotope": "O-17", "isotropic": -30.1, "principal_values": [-127.3, 16.4, 20.5]}, {"atom": "N199", "isotope": "N-14", "isotropic": 24.6, "principal_values": [-12.6, -9.9, 96.4]}, {"atom": "Hf69", "isotope": "Hf-177", "isotropic": -13.0, "principal_values": [-14.0, -13.4, -11.5]}, {"atom": "Hf77", "isotope": "Hf-177", "isotropic": -10.8, "principal_values": [-11.3, -10.7, -10.4]}], "localised_orbitals": [{"eV": -1.61, "spin": "up", "filling": 1.0, "share_on_the_near_atoms": 0.56, "largest_shares": {"N199": 0.25, "O95": 0.13}}, {"eV": -1.34, "spin": "down", "filling": 1.0, "share_on_the_near_atoms": 0.63, "largest_shares": {"N199": 0.29, "O95": 0.14}}, {"eV": -1.1, "spin": "up", "filling": 1.0, "share_on_the_near_atoms": 0.71, "largest_shares": {"O95": 0.22}}, {"eV": 2.46, "spin": "down", "filling": 0.0, "share_on_the_near_atoms": 0.72, "largest_shares": {"N199": 0.38, "O95": 0.16}}], "included_correction_for_periodic_images_eV": 0.22}, {"charge": "+1", "net_spin_moment_mu_B": 0, "atoms": [{"atom": "N199", "bonds_angstrom": {"S2": 1.554, "Hf69": 2.279, "Hf75": 2.432}, "bond_angles_degrees": [82.7, 134.7, 142.4], "iao_charge": -1.02}, {"atom": "Hf52", "bonds_angstrom": {"O174": 2.014, "O108": 2.044, "O186": 2.074, "O159": 2.081, "O168": 2.108}, "iao_charge": 1.62, "iao_charge_in_the_clean_stack": 1.61}, {"atom": "O95", "bonds_angstrom": {"Hf77": 2.088, "Hf75": 2.118, "Hf69": 2.191}, "bond_angles_degrees": [92.6, 100.8, 147.2], "iao_charge": -0.82, "iao_charge_in_the_clean_stack": -0.81}], "new_bonds_angstrom": {"S2–N199": 1.55, "Hf69–O95": 2.19, "Hf69–N199": 2.28, "Hf75–N199": 2.43}, "broken_bonds_angstrom": {"Hf52–O95": 3.19}, "largest_move_of_a_host_atom_angstrom": {"within 5 Å": 1.01, "beyond": 0.53}, "included_correction_for_periodic_images_eV": 0.04, "near_atoms_angstrom": {"O95": [1.26], "N199": [-0.82, -0.83, -0.97], "Hf69": [0.26, -1.77, 0.8], "Hf75": [-1.89, 0.48, 0.78], "Hf77": [0.79, 2.3, 0.76], "O139": [-1.28, 2.37], "O124": [2.37, -1.27, 0.74], "O166": [-1.81, -1.25, 1.77], "S2": [-0.99, -0.94, -2.51], "O183": [2.57, 1.54, 0.34], "S10": [0.57, 1.79, -2.58], "S7": [2.17, -0.96, -2.6], "O129": [0.3, -2.24, 2.81], "O128": [-3.63, 0.21, -0.08], "O143": [-2.14, 1.76, 2.43], "O190": [-0.95, -3.58, 0.51], "O178": [1.45, -3.52, 0.42], "O168": [0.89, 2.83, 2.74], "Hf52": [0.16, 1.53, 4.23], "O108": [-0.95, -0.13, 4.63], "O174": [-1.27, 2.9, 4.59], "O159": [2.1, 1.75, 4.97], "O186": [0.0, 1.56, 6.3]}}, {"charge": "0", "net_spin_moment_mu_B": 1, "atoms": [{"atom": "N199", "bonds_angstrom": {"Hf75": 2.125, "Hf69": 2.131, "Hf77": 2.421}, "bond_angles_degrees": [85.1, 98.2, 124.7], "iao_charge": -0.72}], "new_bonds_angstrom": {"Hf69–N199": 2.13, "Hf75–N199": 2.13, "Hf77–N199": 2.42}, "largest_move_of_a_host_atom_angstrom": {"within 5 Å": 0.2, "beyond": 0.16}, "hirshfeld_spins": {"N199": 0.72, "O95": 0.11}, "hyperfine_couplings_MHz": [{"atom": "O95", "isotope": "O-17", "isotropic": -72.8, "principal_values": [-109.6, -54.6, -54.3]}, {"atom": "N199", "isotope": "N-14", "isotropic": 23.7, "principal_values": [-12.7, -12.1, 96.0]}, {"atom": "Hf52", "isotope": "Hf-177", "isotropic": 34.1, "principal_values": [31.6, 31.7, 39.1]}, {"atom": "S2", "isotope": "S-33", "isotropic": 23.8, "principal_values": [22.6, 23.2, 25.6]}], "localised_orbitals": [{"eV": -0.99, "spin": "down", "filling": 1.0, "share_on_the_near_atoms": 0.7, "largest_shares": {"N199": 0.41, "O139": 0.08}}, {"eV": -0.97, "spin": "up", "filling": 1.0, "share_on_the_near_atoms": 0.58, "largest_shares": {"N199": 0.33, "O143": 0.07}}, {"eV": -0.95, "spin": "up", "filling": 1.0, "share_on_the_near_atoms": 0.63, "largest_shares": {"N199": 0.36, "O95": 0.09, "O143": 0.06}}, {"eV": -0.61, "spin": "down", "filling": 1.0, "share_on_the_near_atoms": 0.67, "largest_shares": {"N199": 0.42}}, {"eV": 2.29, "spin": "down", "filling": 0.0, "share_on_the_near_atoms": 0.46, "largest_shares": {"N199": 0.27, "O95": 0.05}}], "included_correction_for_periodic_images_eV": 0.0}, {"charge": "−1", "net_spin_moment_mu_B": 0, "atoms": [{"atom": "N199", "bonds_angstrom": {"Hf69": 1.978, "Hf75": 1.982}, "bond_angles_degrees": [101.2], "iao_charge": -0.92}], "new_bonds_angstrom": {"Hf69–N199": 1.98, "Hf75–N199": 1.98}, "largest_move_of_a_host_atom_angstrom": {"within 5 Å": 0.13, "beyond": 0.06}, "localised_orbitals": [{"eV": -0.3, "spin": "both", "filling": 1.0, "share_on_the_near_atoms": 0.9, "largest_shares": {"N199": 0.59}}, {"eV": 0.21, "spin": "both", "filling": 1.0, "share_on_the_near_atoms": 0.9, "largest_shares": {"N199": 0.61}}, {"eV": 0.59, "spin": "both", "filling": 1.0, "share_on_the_near_atoms": 0.86, "largest_shares": {"N199": 0.57}}], "included_correction_for_periodic_images_eV": 0.06}], "higher_forms_with_the_passivant": {"charge +5": {"HSE06": [{"eV_higher": 0.3, "net_spin_moment_mu_B": 0, "new_bonds_angstrom": {"S39–Hf73": 3.01, "Hf52–O143": 2.15, "Hf58–O159": 2.4, "Hf69–O95": 2.0, "Hf69–O105": 2.03, "Hf69–O110": 2.27, "Hf69–N199": 2.82, "Hf73–O137": 2.26, "Hf74–O138": 2.17, "Hf75–O99": 2.01, "Hf75–O132": 2.15, "Hf92–O145": 2.34, "O166–N199": 1.33, "O190–N199": 1.18}, "broken_bonds_angstrom": {"Hf50–O151": 3.04, "Hf63–O190": 3.53, "Hf67–O144": 2.86, "Hf69–O166": 3.44, "Hf69–O190": 3.62, "Hf73–O105": 3.36, "Hf73–O141": 3.86, "Hf74–O143": 3.7, "Hf75–O95": 3.5, "Hf92–O98": 3.2, "Hf94–O144": 3.24}}], "r²SCAN": [{"eV_higher": 0.28, "net_spin_moment_mu_B": 0, "new_bonds_angstrom": {"S39–Hf73": 2.96, "Hf58–O159": 2.4, "Hf69–O95": 2.0, "Hf69–O105": 2.05, "Hf69–O110": 2.28, "Hf69–N199": 2.78, "Hf73–O137": 2.27, "Hf74–O138": 2.19, "Hf75–O99": 2.01, "Hf75–O132": 2.16, "Hf92–O145": 2.35, "O166–N199": 1.36, "O190–N199": 1.19}, "broken_bonds_angstrom": {"Hf63–O190": 3.51, "Hf69–O166": 3.42, "Hf69–O190": 3.6, "Hf73–O105": 3.34, "Hf73–O141": 3.88, "Hf74–O143": 3.7, "Hf75–O95": 3.48, "Hf92–O98": 3.18, "Hf92–O174": 2.99, "Hf94–O144": 3.24}}, {"eV_higher": 2.86, "net_spin_moment_mu_B": 0, "new_bonds_angstrom": {"S7–Hf69": 3.1, "Hf52–O107": 2.83, "Hf59–O128": 2.2, "Hf63–O144": 2.33, "Hf69–O95": 2.03, "Hf69–O183": 2.17, "Hf74–O138": 2.33, "Hf75–O99": 2.13, "Hf75–O132": 2.25, "Hf75–N199": 2.34, "Hf77–O143": 2.02, "Hf92–O145": 2.24, "Hf93–O130": 2.27, "O95–O129": 1.44, "O190–N199": 1.26}, "broken_bonds_angstrom": {"Hf52–O95": 3.32, "Hf59–O155": 3.4, "Hf63–O190": 3.96, "Hf67–O143": 3.51, "Hf67–O144": 3.73, "Hf69–O129": 2.83, "Hf69–O166": 3.51, "Hf74–O143": 3.65, "Hf75–O95": 4.23, "Hf77–O95": 3.57, "Hf79–O169": 2.95, "Hf89–O190": 3.2, "Hf92–O98": 3.71, "Hf92–O174": 3.23, "Hf93–O180": 3.3, "Hf94–O144": 3.94}}]}, "charge +4": {"HSE06": [{"eV_higher": 0.34, "net_spin_moment_mu_B": 1, "new_bonds_angstrom": {"S39–Hf73": 3.07, "Hf50–O115": 2.64, "Hf52–O143": 2.16, "Hf58–O159": 2.35, "Hf69–O95": 2.0, "Hf69–O105": 2.09, "Hf69–N199": 2.4, "Hf73–O137": 2.23, "Hf74–O138": 2.25, "Hf75–O99": 2.09, "Hf75–O132": 2.13, "Hf92–O145": 2.36, "O166–N199": 1.43, "O190–N199": 1.26}, "broken_bonds_angstrom": {"Hf50–O151": 3.1, "Hf63–O190": 3.44, "Hf69–O166": 3.08, "Hf69–O190": 3.27, "Hf73–O105": 3.24, "Hf73–O141": 3.84, "Hf74–O143": 3.46, "Hf75–O95": 3.43, "Hf92–O174": 3.15, "Hf94–O144": 3.0}}], "r²SCAN": [{"eV_higher": 0.31, "net_spin_moment_mu_B": 1, "new_bonds_angstrom": {"S39–Hf73": 3.02, "Hf50–O115": 2.63, "Hf58–O159": 2.35, "Hf69–O95": 1.99, "Hf69–O105": 2.09, "Hf69–N199": 2.41, "Hf73–O137": 2.24, "Hf74–O138": 2.26, "Hf75–O99": 2.1, "Hf75–O132": 2.14, "Hf92–O145": 2.37, "O166–N199": 1.49, "O190–N199": 1.26}, "broken_bonds_angstrom": {"Hf50–O151": 3.1, "Hf63–O190": 3.43, "Hf69–O166": 3.1, "Hf69–O190": 3.28, "Hf73–O105": 3.26, "Hf73–O141": 3.85, "Hf74–O143": 3.46, "Hf75–O95": 3.42, "Hf92–O174": 3.14, "Hf94–O144": 3.01}}]}, "charge +3": {"HSE06": [{"eV_higher": 1.14, "net_spin_moment_mu_B": 0, "new_bonds_angstrom": {"Hf52–O143": 2.31, "Hf58–O159": 2.5, "Hf69–O95": 2.18, "Hf75–O99": 2.26, "Hf75–O132": 2.22, "Hf75–N199": 2.26, "Hf77–O121": 2.22, "Hf77–O141": 2.24, "Hf93–O130": 2.29, "O95–N199": 1.44, "O139–N199": 1.4}, "broken_bonds_angstrom": {"Hf50–O151": 3.08, "Hf52–O95": 3.93, "Hf70–O155": 3.16, "Hf73–O141": 3.45, "Hf75–O139": 3.22, "Hf77–O95": 3.73}}], "r²SCAN": [{"eV_higher": 0.21, "net_spin_moment_mu_B": 0, "new_bonds_angstrom": {"Hf58–O159": 2.33, "Hf59–O128": 2.25, "Hf69–O95": 2.08, "Hf69–N199": 2.17, "Hf73–O137": 2.75, "Hf74–O138": 2.23, "Hf75–O99": 2.09, "Hf75–O132": 2.21, "Hf92–O145": 2.41, "Hf93–O130": 2.26, "O166–N199": 1.53, "O190–N199": 1.39}, "broken_bonds_angstrom": {"Hf59–O155": 3.39, "Hf63–O190": 3.69, "Hf73–O141": 3.28, "Hf74–O143": 3.37, "Hf75–O95": 3.37, "Hf92–O98": 3.07, "Hf92–O174": 3.09, "Hf93–O180": 3.1, "Hf94–O144": 3.19}}, {"eV_higher": 0.44, "net_spin_moment_mu_B": 0, "new_bonds_angstrom": {"S2–N199": 1.51, "Hf69–O95": 2.13, "Hf69–N199": 2.28, "Hf75–O132": 2.59, "Hf89–O166": 2.75}, "broken_bonds_angstrom": {"Hf52–O95": 3.62, "Hf74–O143": 3.52}}, {"eV_higher": 0.48, "net_spin_moment_mu_B": 0, "new_bonds_angstrom": {"Hf58–O159": 2.51, "Hf69–O95": 2.27, "Hf69–N199": 2.26, "Hf73–O137": 2.8, "Hf75–O99": 2.3, "Hf75–O132": 2.1, "Hf77–N199": 2.25, "Hf93–O130": 2.32, "O95–N199": 1.26}, "broken_bonds_angstrom": {"Hf52–O95": 3.06, "Hf73–O141": 3.24, "Hf74–O143": 3.34, "Hf75–O95": 3.12}}, {"eV_higher": 0.54, "net_spin_moment_mu_B": 0, "new_bonds_angstrom": {"S2–N199": 1.53, "Hf69–O95": 2.15, "Hf69–N199": 2.39, "Hf75–N199": 2.68}, "broken_bonds_angstrom": {"Hf52–O95": 3.43}}, {"eV_higher": 1.15, "net_spin_moment_mu_B": 0, "new_bonds_angstrom": {"Hf58–O159": 2.48, "Hf69–O95": 2.16, "Hf75–O99": 2.28, "Hf75–O132": 2.23, "Hf75–N199": 2.27, "Hf77–O121": 2.22, "Hf77–O141": 2.24, "Hf93–O130": 2.29, "O95–N199": 1.48, "O139–N199": 1.41}, "broken_bonds_angstrom": {"Hf50–O151": 3.07, "Hf52–O95": 3.87, "Hf73–O141": 3.44, "Hf75–O139": 3.23, "Hf77–O95": 3.71}}]}, "charge +2": {"HSE06": [{"eV_higher": 0.07, "net_spin_moment_mu_B": 1, "new_bonds_angstrom": {"S2–N199": 1.56, "Hf69–O95": 2.13, "Hf69–N199": 2.38, "Hf75–N199": 2.82}, "broken_bonds_angstrom": {"Hf52–O95": 3.56}}], "r²SCAN": [{"eV_higher": 0.11, "net_spin_moment_mu_B": 1, "new_bonds_angstrom": {"Hf69–O95": 2.24, "Hf69–N199": 2.19, "Hf75–O99": 2.41, "Hf75–O132": 2.19, "Hf75–N199": 2.88, "Hf77–N199": 2.22, "O95–N199": 1.39}, "broken_bonds_angstrom": {"Hf52–O95": 2.91, "Hf74–O143": 3.47, "Hf75–O95": 2.91}}, {"eV_higher": 1.14, "net_spin_moment_mu_B": 1, "new_bonds_angstrom": {"Hf69–N199": 2.16, "Hf75–O99": 2.24, "Hf75–O132": 2.24, "Hf75–N199": 2.15, "Hf92–O145": 2.59, "O166–N199": 1.41}, "broken_bonds_angstrom": {"Hf75–O95": 3.32, "Hf92–O174": 3.07}}]}, "charge +1": {"HSE06": [{"eV_higher": 0.05, "net_spin_moment_mu_B": 0, "new_bonds_angstrom": {"S2–N199": 1.58, "Hf69–N199": 2.25, "Hf75–N199": 2.4}}], "r²SCAN": [{"eV_higher": 0.42, "net_spin_moment_mu_B": 0, "new_bonds_angstrom": {"Hf69–O95": 2.29, "Hf69–N199": 2.17, "Hf75–N199": 2.15, "Hf77–N199": 2.28, "Hf89–O166": 2.69, "O95–N199": 1.56}, "broken_bonds_angstrom": {"Hf74–O143": 3.44}}, {"eV_higher": 1.38, "net_spin_moment_mu_B": 2, "new_bonds_angstrom": {"Hf69–N199": 2.17, "Hf75–N199": 2.21}}, {"eV_higher": 1.98, "net_spin_moment_mu_B": 0, "new_bonds_angstrom": {"Hf69–N199": 2.07, "Hf75–O99": 2.38, "Hf75–O132": 2.35, "Hf75–N199": 2.09, "Hf92–O145": 2.59, "O166–N199": 1.59}, "broken_bonds_angstrom": {"Hf59–O155": 2.87, "Hf75–O95": 3.36, "Hf92–O174": 3.12}}]}, "charge 0": {"HSE06": [{"eV_higher": 0.06, "net_spin_moment_mu_B": 1, "new_bonds_angstrom": {"S2–N199": 1.64, "Hf58–O159": 2.63, "Hf69–N199": 2.19, "Hf75–N199": 2.26}}], "r²SCAN": [{"eV_higher": 0.06, "net_spin_moment_mu_B": 1, "new_bonds_angstrom": {"S2–N199": 1.66, "Hf58–O159": 2.49, "Hf69–N199": 2.2, "Hf75–N199": 2.23}}, {"eV_higher": 0.47, "net_spin_moment_mu_B": 1, "new_bonds_angstrom": {"Hf69–O95": 2.22, "Hf69–N199": 2.1, "Hf75–N199": 2.13, "Hf77–N199": 2.34}, "broken_bonds_angstrom": {"Hf69–O190": 3.34}}]}, "charge −1": {"r²SCAN": [{"eV_higher": 0.32, "net_spin_moment_mu_B": 0, "new_bonds_angstrom": {"S2–N199": 1.8, "Hf58–O159": 2.47, "Hf69–N199": 2.12, "Hf75–N199": 2.11}}]}}, "run_times": ["r²SCAN relaxation in our DFT code, 5 runs (197 to 198 atoms): 143 to 904 s each on 16 vCPUs (AMD EPYC, AMD EPYC 9755, Intel Xeon).", "search of the defect's forms with the learned potential PET-MAD, 4 runs (197 to 198 atoms): 190 to 294 s each on 16 vCPUs (AMD EPYC, Intel Xeon).", "r²SCAN single point with a search for lower states in our DFT code, 4 runs (197 to 198 atoms): 217 to 1,853 s each on 16 vCPUs (AMD EPYC, Intel Xeon, Intel Xeon 6975P-C, Intel Xeon Platinum 8375C).", "r²SCAN rough single points on the proposed forms in our DFT code, 7 runs (197 to 198 atoms): 56 to 274 s each on 16 vCPUs (AMD EPYC 9755, Intel Xeon, Intel Xeon 6975P-C, Intel Xeon Platinum 8488C).", "relaxations with a learned potential, and not DFT, 15 runs (197 to 198 atoms): 4 to 20 s each on one shared H100.", "HSE06 relaxation in our DFT code, 3 runs (197 to 198 atoms): 1,190 to 1,608 s each on 16 vCPUs (AMD EPYC, Intel Xeon).", "HSE06 single point with a search for lower states in our DFT code (198 atoms): 57 s on one H200.", "HSE06 relaxation in our DFT code (197 atoms): 1,583 s on 32 vCPUs (AMD EPYC 9755).", "HSE06 single point with a search for lower states in our DFT code, 3 runs (197 atoms): 1,421 to 9,719 s each on 32 vCPUs (AMD EPYC, Intel Xeon).", "r²SCAN relaxation in our DFT code, 54 runs (198 atoms): 16 to 52 s each on one H100.", "r²SCAN single point with a search for lower states in our DFT code, 9 runs (198 atoms): 15 to 27 s each on one H100.", "HSE06 relaxation in our DFT code, 14 runs (198 atoms): 21 to 69 s each on one H100.", "HSE06 single point with a search for lower states in our DFT code, 9 runs (198 atoms): 49 to 79 s each on one H100.", "HISS single point with a search for lower states in our DFT code, 10 runs (197 to 198 atoms): 63 to 91 s each on one H100.", "TASK single point with a search for lower states in our DFT code, 3 runs (197 to 198 atoms): 577 to 613 s each on 16 vCPUs (AMD EPYC, Intel Xeon).", "TASK single point with a search for lower states in our DFT code, 7 runs (198 atoms): 16 to 27 s each on one H100."]}